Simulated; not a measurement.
{"film": "hydrogenated amorphous silicon nitride (SiN:H) with 20% H", "guest": "In", "method": "Plane-wave PAW DFT in our DFT code, at Γ, in fixed periodic cells with one added atom of the guest. Many starts were proposed by a learned potential, and r²SCAN found every structure here, with a cutoff of 330 eV, coarse grids and a held total spin. Energies are single points at those structures, with a free spin and the program's search for lower electronic states, in r²SCAN, r²SCAN+rVV10 and PBEsol at 570 eV, and in HSE06 and DD-PBE0 at 510 eV. (The cutoffs are smooth, and the program's warnings quote their upper ends, 10% higher.) Another method may prefer another site, spin or path than r²SCAN's. DD-PBE0 is PBE0 with 1/ε∞ of exact exchange, here 0.28. A full shell with a wide gap was tested for a magnetic state only in r²SCAN. There is no spin–orbit coupling, and no thermal or zero-point term. A cell's highest filled and lowest empty Kohn–Sham levels are given where they lie at the guest, shifted for its images, which can put them outside the gap.", "cells": "The film is modelled by 5 periodic cells, with no surface, which were chosen from 12 for a low energy and a wide gap. Each was built from chosen groups, with no dangling bond, by Wooten, Winer and Weaire's bond switching on our own rough springs, at a chosen 2.5 g/cm³, so its chemistry is assumed, and a deposited film has more defects. The learned potential PET-MAD-S 1.6 then relaxed each, with or without a brief anneal, and kept whichever of 40 or more local disturbances lowered it, and r²SCAN+rVV10 relaxed it to zero stress. This record uses 4 of them. Once relaxed, the fourth has one twofold N.", "check_against_measurements": "We found no measured energy of solution or charge level to check these against. Ten ions' bonds in silica, two silicate glasses and As₂Se₃ were a mean of 3.7% from those in X-ray absorption, and mostly too long, which missed our mark of 3%. The measured ions have compensating charges nearby, which these lack, and six are in a glass of another composition.", "known_errors": "Cells scatter by a median 0.14 eV, and in 10 trials another seed's first search moved the stablest energy by a mean of 0.15 eV (each about 6% of a typical one), and at worst by 0.65 eV. In cells four times as large, 9 energies at charge +1 moved by a mean of 0.02 eV (about 1%), 16 at +2 by 0.10 eV (2%), and 10 at higher charges by 0.25 eV (5%), and at worst by 0.53 eV. About a tenth of charged sites have a potential that is centred away from the guest, and can be further off. VASP's r²SCAN, at the same structures, differed from 21 energies of solution by a mean of 0.04 eV (1.5%). A search twice as hard found a site over 0.1 eV lower for 16 of 81 charges, and ended that much higher for 3. Real films have rarer and deeper sites, and other defects, than a few small cells do, and their density may differ.", "film_alone": {"atoms_in_a_cell": {"Si": 44, "N": 62, "H": 26}, "density_g_per_cm3": 2.55, "r²SCAN_permittivity_at_Γ_as_a_median_of_three_cells": {"static": 6.71, "optical": 3.53}, "gap_at_Γ_eV": {"r²SCAN": 4.3, "r²SCAN+rVV10": 4.19, "PBEsol": 3.71, "HSE06": 5.17, "DD-PBE0": 6.19}, "flaws_summed_over_these_cells": {"N with 4 bonds": 1, "N with 2 bonds": 1}}, "definitions": "An energy of solution is that of moving one atom from its own crystal (tetragonal In, relaxed in each semilocal method on a dense mesh), or from the vacuum, to the lowest site found in a cell. Any electrons go to or from the middle of that method's gap. A real contact sets another Fermi level, and each eV higher adds the charge × 1 eV, so a negative energy needn't mean that the metal dissolves. A charge is the whole cell's, and needn't be the guest's oxidation state. Its images are corrected by Kumagai and Oba's scheme. Charges from 0 to +3 were tried. A learned potential relaxed over 100 starts in a cell, in its voids and its bonds, and at each charge r²SCAN relaxed the lowest few and some others. In cell 4 r²SCAN also started from low sites found there for Ba. In cell 1 r²SCAN also started from low sites found there for Al. The guest replaces no atom, so a slow reaction with the film could end lower. A charge has values only if r²SCAN leaves no loose electron, hole or spin in the film in at least half of the cells, though the film's own bonds may take up or give a pair of electrons. A level under 0 or over the gap lies in a band. Two of the film's atoms count as bonded up to 0.33 Å over their covalent radii's sum, unless both are Si, Ge, B or P and they share two or more N, O or C neighbours. A bond is listed as broken or made only if their distance also changes by over 0.5 Å, and a metal's contacts with metals, Si or Ge aren't listed.", "stablest_charge_at_mid-gap": {"r²SCAN": "+1", "r²SCAN+rVV10": "+1", "PBEsol": "+1", "HSE06": "+1", "DD-PBE0": "+1"}, "its_mean_energy_of_solution_eV": {"from_its_crystal": {"r²SCAN": 1.2, "r²SCAN+rVV10": 0.99, "PBEsol": 1.2}, "from_the_free_atom": {"r²SCAN": -1.2, "r²SCAN+rVV10": -1.66, "PBEsol": -1.52, "HSE06": -1.07, "DD-PBE0": -1.1}}, "references'_moments_μB": {"the_free_atom": 1.0}, "mean_charge_levels_over_the_valence_edge_eV": {"r²SCAN": {"+3/+1": 0.3, "+1/0": 2.55}, "r²SCAN+rVV10": {"+3/+1": 0.31, "+1/0": 2.52}, "PBEsol": {"+3/+1": 0.17, "+1/0": 2.32}, "HSE06": {"+3/+1": 0.93, "+1/0": 3.24}, "DD-PBE0": {"+3/+1": 1.48, "+1/0": 3.78}}, "methods_agree_on": {"the_stablest_charge": true, "the_sign_from_its_crystal": true, "the_sign_from_the_free_atom": true}, "by_charge": {"0": {"mean_from_its_crystal_eV": {"r²SCAN": 1.6, "r²SCAN+rVV10": 1.41, "PBEsol": 1.66}, "mean_from_the_free_atom_eV": {"r²SCAN": -0.8, "r²SCAN+rVV10": -1.24, "PBEsol": -1.07, "HSE06": -0.41, "DD-PBE0": -0.42}, "r²SCAN_lowest_sites": {"cell 1": {"from_its_crystal_eV": 2.0, "film's_bonds_changed": "none", "neighbours_Å": "N 2.56", "guest's_Bader_charge_e": 0.22, "cell's_moment_μB": 1.0, "guest's_Hirshfeld_moment_μB": 0.48, "atoms_within_3.6_Å_of_the_guest_xyz": "H 2.01 0.60 1.14; N 0.49 -2.51 0.10; H -2.11 -1.45 0.26; H -0.35 2.65 -0.35; H -0.39 -2.68 0.58; H 0.85 0.64 -2.65; H -2.84 0.61 0.60; H -1.29 1.29 2.48; N -1.30 2.94 -0.15; Si 3.07 -0.42 1.07; N -1.91 1.33 -2.35; H 0.30 -1.28 3.13; N 3.35 -0.82 -0.60; Si -2.56 2.24 -1.02; H 2.68 1.59 -1.72; H 2.73 2.33 -0.04"}, "cell 2": {"from_its_crystal_eV": 1.96, "film's_bonds_changed": "none", "neighbours_Å": "N 2.55, N 2.64", "guest's_Bader_charge_e": 0.54, "cell's_moment_μB": 1.0, "guest's_Hirshfeld_moment_μB": 0.27, "atoms_within_3.6_Å_of_the_guest_xyz": "N -0.22 -2.46 -0.67; N -2.39 0.98 -0.57; H -1.26 -0.27 2.32; H 2.59 0.03 -0.86; H -2.12 1.79 -0.01; Si 0.19 -2.69 1.12; H -1.20 -2.64 -0.84; N 1.64 -1.19 -2.44; H 1.91 -0.35 2.68; N 2.64 -0.48 1.99; Si 0.82 -2.68 -2.01; N 3.38 0.53 -0.48; Si -2.26 1.36 -2.30; H -0.04 3.07 1.77; N -0.76 2.13 -2.75; Si 3.23 0.99 1.16; N -1.78 -0.83 2.99"}, "cell 3": {"from_its_crystal_eV": 1.99, "film's_bonds_changed": "none", "neighbours_Å": "N 2.61, Si 2.66, N 2.71", "guest's_Bader_charge_e": 0.68, "cell's_moment_μB": 1.0, "guest's_Hirshfeld_moment_μB": 0.27, "highest_filled_level": {"over_the_film's_valence_edge_eV": 2.04, "share_on_the_guest": 0.25}, "lowest_empty_level": {"over_the_film's_valence_edge_eV": 3.25, "share_on_the_guest": 0.25}, "atoms_within_3.6_Å_of_the_guest_xyz": "H 0.93 -0.19 -2.38; N -1.60 -0.97 1.83; Si -1.13 -1.99 -1.36; N 1.89 0.12 1.94; H 0.63 2.15 -1.65; N -2.62 -1.10 -0.59; N 2.83 0.24 -0.84; N -0.65 1.55 2.48; Si -2.04 0.61 2.19; N 2.05 -2.27 0.29; Si 2.86 1.05 0.73; N -2.81 1.15 0.79; Si 0.97 1.22 -2.75; H -1.14 -1.47 2.58; Si -3.10 0.51 -0.77; H 2.18 2.35 0.61; Si 0.81 0.81 3.17; N -2.28 1.48 -2.02; Si 2.34 -1.63 1.89; N -1.37 -1.17 -2.91; Si 3.04 -1.50 -0.98; Si -2.93 -1.75 0.96; N 0.39 -3.08 -1.72"}, "cell 4": {"from_its_crystal_eV": 0.43, "film's_bonds_changed": {"broken": {"Si–N": 3, "N–H": 1}, "made": {"Si–N": 2, "N–H": 1}}, "neighbours_Å": "N 2.35, Si 2.75", "guest's_Bader_charge_e": 0.64, "cell's_moment_μB": 1.0, "guest's_Hirshfeld_moment_μB": 0.3, "highest_filled_level": {"over_the_film's_valence_edge_eV": 2.07, "share_on_the_guest": 0.27}, "lowest_empty_level": {"over_the_film's_valence_edge_eV": 3.31, "share_on_the_guest": 0.27}, "atoms_within_3.6_Å_of_the_guest_xyz": "N 2.19 0.64 0.55; H 1.52 -1.59 -0.91; Si 0.61 1.33 -2.32; H -1.54 -2.21 0.65; N 0.92 2.46 -1.00; N -0.87 -2.38 1.40; N 1.31 -0.52 2.66; Si 2.30 2.17 0.01; H -2.05 1.73 1.87; Si 2.65 0.42 2.12; H -0.71 1.76 -2.89"}}}, "+1": {"mean_from_its_crystal_eV": {"r²SCAN": 1.2, "r²SCAN+rVV10": 0.99, "PBEsol": 1.2}, "mean_from_the_free_atom_eV": {"r²SCAN": -1.2, "r²SCAN+rVV10": -1.66, "PBEsol": -1.52, "HSE06": -1.07, "DD-PBE0": -1.1}, "r²SCAN_lowest_sites": {"cell 1": {"from_its_crystal_eV": 1.59, "charge_correction_in_that_eV": 0.25, "film's_bonds_changed": "none", "neighbours_Å": "N 2.48", "guest's_Bader_charge_e": 0.79, "cell's_moment_μB": 0, "atoms_within_3.6_Å_of_the_guest_xyz": "N 0.49 -2.32 0.74; H -2.10 -1.21 0.91; H 0.58 0.53 -2.54; H 1.94 0.80 1.79; H -0.38 -2.54 1.21; H -0.29 2.86 0.29; N -1.87 1.55 -1.73; N -0.79 -2.56 -1.77; H -2.87 0.89 1.29; Si 0.62 -3.11 -0.82; N 0.80 1.46 -2.90; N 3.30 -0.57 0.04; N -1.24 3.11 0.50; H 2.67 1.83 -1.09; N 2.01 -2.36 -1.61; Si 3.04 -0.18 1.72; Si -2.53 2.47 -0.40"}, "cell 2": {"from_its_crystal_eV": 1.38, "charge_correction_in_that_eV": 0.24, "film's_bonds_changed": "none", "neighbours_Å": "N 2.62, N 2.63", "guest's_Bader_charge_e": 0.75, "cell's_moment_μB": 0, "atoms_within_3.6_Å_of_the_guest_xyz": "N -2.52 0.65 -0.33; N -0.27 -2.61 -0.19; H 2.56 -0.44 -0.54; H -2.30 1.49 0.22; N 1.48 -1.48 -2.14; H -1.27 -2.71 -0.37; N -0.88 1.76 -2.46; H -1.49 -0.34 2.77; N 3.30 0.16 -0.20; Si -2.41 1.02 -2.06; H -0.16 2.64 2.13; N 2.49 -0.86 2.20; H -0.89 3.29 -0.44; Si 0.69 -2.98 -1.66; H 1.80 -0.72 2.93; Si 3.15 0.60 1.44; N 1.59 2.84 -1.36; H 2.47 -1.64 -1.95; Si 0.16 -3.26 1.40"}, "cell 3": {"from_its_crystal_eV": 1.59, "charge_correction_in_that_eV": 0.25, "film's_bonds_changed": "none", "neighbours_Å": "H 2.25, N 2.39", "guest's_Bader_charge_e": 0.78, "cell's_moment_μB": 0, "atoms_within_3.6_Å_of_the_guest_xyz": "H 1.89 -1.19 0.24; H 0.03 -1.20 -2.06; N -2.28 -0.14 -0.69; H -2.32 0.87 -0.54; H 1.46 1.81 -1.05; H -0.84 0.72 2.60; N -1.11 -1.89 1.98; H -0.73 2.83 0.93; N -0.92 3.12 -0.03; Si -1.76 -0.42 2.74; N 1.78 2.73 -0.74; H -0.90 0.87 -3.17; Si 2.44 -2.55 0.34"}, "cell 4": {"from_its_crystal_eV": 0.24, "charge_correction_in_that_eV": 0.17, "film's_bonds_changed": {"broken": {"Si–N": 3, "N–H": 1}, "made": {"Si–N": 2, "N–H": 1}}, "neighbours_Å": "H 2.12, N 2.27, N 2.56, Si 2.89", "guest's_Bader_charge_e": 0.85, "cell's_moment_μB": 0, "highest_filled_level": {"over_the_film's_valence_edge_eV": 0.02, "share_on_the_guest": 0.31}, "lowest_empty_level": {"over_the_film's_valence_edge_eV": 2.64, "share_on_the_guest": 0.25}, "atoms_within_3.6_Å_of_the_guest_xyz": "H 1.31 -1.29 -1.06; N 1.99 0.98 0.50; N -1.11 -1.93 1.27; H -1.87 -1.90 0.60; N 1.01 -0.15 2.55; Si 0.33 1.72 -2.30; N 0.66 2.80 -1.01; Si 2.06 2.51 -0.02; Si 2.42 0.78 2.09; N 1.33 -2.79 1.47; Si 2.67 -1.63 -1.57; Si -0.21 -3.37 1.04; H -1.04 1.93 -2.83"}}}, "+2": {"mean_from_its_crystal_eV": {"r²SCAN": 3.09, "r²SCAN+rVV10": 2.82, "PBEsol": 2.98}, "mean_from_the_free_atom_eV": {"r²SCAN": 0.7, "r²SCAN+rVV10": 0.17, "PBEsol": 0.25, "HSE06": 0.67, "DD-PBE0": 0.6}, "r²SCAN_lowest_sites": {"cell 1": {"from_its_crystal_eV": 3.99, "charge_correction_in_that_eV": 0.99, "film's_bonds_changed": "none", "neighbours_Å": "H 2.21, N 2.41, N 2.43, N 2.54", "guest's_Bader_charge_e": 1.19, "cell's_moment_μB": 1.0, "guest's_Hirshfeld_moment_μB": 0.43, "highest_filled_level": {"over_the_film's_valence_edge_eV": -0.76, "share_on_the_guest": 0.32}, "lowest_empty_level": {"over_the_film's_valence_edge_eV": 0.0, "share_on_the_guest": 0.39}, "atoms_within_3.6_Å_of_the_guest_xyz": "H 1.30 1.74 0.38; N -0.28 -1.46 -1.90; N -2.34 -0.32 -0.56; N -0.82 2.13 -1.12; H -0.19 -0.81 -2.69; N 1.06 -0.41 2.58; H 0.54 0.44 2.78; H -2.90 -0.48 0.27; Si -2.46 1.34 -1.30; H 2.78 -1.35 -0.53; Si -2.01 -1.86 -1.58; Si 1.21 -2.46 -1.86; N 2.63 -1.52 -1.52; Si 2.22 2.22 1.47; Si -0.55 3.49 0.19"}, "cell 2": {"from_its_crystal_eV": 3.28, "charge_correction_in_that_eV": 0.95, "film's_bonds_changed": "none", "neighbours_Å": "N 2.37, N 2.42, N 2.54", "guest's_Bader_charge_e": 1.23, "cell's_moment_μB": 1.0, "guest's_Hirshfeld_moment_μB": 0.47, "highest_filled_level": {"over_the_film's_valence_edge_eV": -0.13, "share_on_the_guest": 0.41}, "lowest_empty_level": {"over_the_film's_valence_edge_eV": 0.74, "share_on_the_guest": 0.46}, "atoms_within_3.6_Å_of_the_guest_xyz": "N 0.51 2.31 0.11; N 1.84 -1.47 -0.55; N 1.18 0.88 -2.07; H 2.57 -0.83 -0.85; N -2.66 -0.88 0.42; N 2.11 0.66 1.96; H 2.17 0.63 -1.99; Si 1.36 2.22 1.70; N -2.54 0.49 -1.75; N -2.55 1.69 0.87; Si 1.04 -2.38 -1.88; Si 1.19 2.56 -1.63; H 2.91 0.71 1.30; N -1.18 -1.93 2.41; N 0.07 -1.48 -3.10; Si -3.05 -1.08 -1.25; N 0.09 -3.38 -0.84; Si -2.84 1.91 -0.84; Si 0.60 0.11 -3.51; N 1.73 -2.06 2.34; Si 2.59 -2.33 0.86"}, "cell 3": {"from_its_crystal_eV": 3.11, "charge_correction_in_that_eV": 0.81, "film's_bonds_changed": {"broken": {"Si–N": 2}, "made": {"Si–N": 2}}, "neighbours_Å": "N 2.19, N 2.48, N 2.48", "guest's_Bader_charge_e": 1.22, "cell's_moment_μB": 1.0, "guest's_Hirshfeld_moment_μB": 0.45, "highest_filled_level": {"over_the_film's_valence_edge_eV": -0.16, "share_on_the_guest": 0.36}, "lowest_empty_level": {"over_the_film's_valence_edge_eV": 0.7, "share_on_the_guest": 0.42}, "atoms_within_3.6_Å_of_the_guest_xyz": "N 1.76 -0.89 0.95; N 1.17 -1.49 -1.59; N -0.72 -1.44 1.89; H -0.09 0.36 -2.67; H -2.02 0.01 -1.98; N -1.80 2.15 -0.52; H 0.55 -2.30 -1.65; Si 2.42 -1.62 -0.40; Si 1.04 -1.69 2.23; N 0.12 2.62 1.46; N -2.73 0.35 1.36; Si -0.43 3.06 -0.11; Si 1.07 -0.45 -2.97; H 2.49 0.35 2.01; Si -1.74 -0.22 2.71; N 0.74 2.90 -1.38; Si -1.56 -2.73 1.12; Si -2.22 1.48 -2.09; N -2.69 -2.09 -0.13; N -0.66 0.97 3.30"}, "cell 4": {"from_its_crystal_eV": 1.99, "charge_correction_in_that_eV": 0.82, "film's_bonds_changed": {"broken": {"Si–N": 3, "N–H": 1}, "made": {"Si–N": 2, "N–H": 1}}, "neighbours_Å": "H 2.10, N 2.18, N 2.35, N 2.39", "guest's_Bader_charge_e": 1.21, "cell's_moment_μB": 1.0, "guest's_Hirshfeld_moment_μB": 0.5, "highest_filled_level": {"over_the_film's_valence_edge_eV": -0.35, "share_on_the_guest": 0.39}, "lowest_empty_level": {"over_the_film's_valence_edge_eV": 0.78, "share_on_the_guest": 0.42}, "atoms_within_3.6_Å_of_the_guest_xyz": "H 1.12 -0.99 -1.47; N 1.84 1.16 0.16; N -1.32 -1.72 0.91; N 0.84 0.11 2.24; H -2.11 -1.71 0.26; N 1.13 -2.39 1.05; Si 2.30 1.00 1.77; Si 1.18 -1.54 2.54; Si -0.35 -3.14 0.67; N 0.49 2.96 -1.36; Si 1.91 2.70 -0.38; Si -0.40 0.82 3.29; Si 2.52 -1.39 -1.95; N -2.00 0.22 2.83; H 2.03 -2.79 0.82; Si 0.29 2.18 -2.84"}}}, "+3": {"mean_from_its_crystal_eV": {"r²SCAN": 4.89, "r²SCAN+rVV10": 4.55, "PBEsol": 4.58}, "mean_from_the_free_atom_eV": {"r²SCAN": 2.49, "r²SCAN+rVV10": 1.91, "PBEsol": 1.85, "HSE06": 2.24, "DD-PBE0": 2.13}, "r²SCAN_lowest_sites": {"cell 1": {"from_its_crystal_eV": 6.0, "charge_correction_in_that_eV": 2.24, "film's_bonds_changed": "none", "neighbours_Å": "N 2.23, N 2.23, N 2.23, N 2.47", "guest's_Bader_charge_e": 1.74, "cell's_moment_μB": 0, "lowest_empty_level": {"over_the_film's_valence_edge_eV": 0.54, "share_on_the_guest": 0.39}, "atoms_within_3.6_Å_of_the_guest_xyz": "N -1.92 0.77 -0.83; N -0.04 -2.10 0.75; N 0.12 1.84 1.25; N 2.00 -1.24 -0.73; H -1.82 0.40 -1.78; N -1.40 -0.44 2.40; Si 0.91 2.70 -0.14; N 2.27 1.69 -0.46; N -0.03 2.38 -1.60; N 1.34 -0.47 2.51; Si -0.03 -1.53 2.46; H 1.89 -1.46 -1.72; Si 1.60 -2.54 0.32; Si 1.13 1.25 2.65; Si -1.71 2.53 -1.11"}, "cell 2": {"from_its_crystal_eV": 4.61, "charge_correction_in_that_eV": 1.87, "film's_bonds_changed": {"broken": {"Si–N": 1}, "made": {"Si–N": 1}}, "neighbours_Å": "N 2.19, N 2.37, N 2.37, N 2.38, N 2.62", "guest's_Bader_charge_e": 1.7, "cell's_moment_μB": 0, "lowest_empty_level": {"over_the_film's_valence_edge_eV": 1.37, "share_on_the_guest": 0.36}, "atoms_within_3.6_Å_of_the_guest_xyz": "N 0.39 2.15 -0.17; N 1.66 -1.19 -1.20; N -0.82 -1.70 1.44; N -2.22 -0.72 -0.46; N 2.19 0.70 1.25; H 2.21 -0.38 -1.50; H 0.41 1.25 -2.38; H 2.85 0.69 0.47; Si 1.52 2.35 1.10; N -2.48 1.82 -0.07; Si -3.08 0.40 0.65; N 2.00 -2.01 1.55; Si -2.34 -2.24 0.42; N -2.42 0.36 2.27; N 1.24 1.07 -2.95; Si -1.56 -0.98 2.89; Si 0.50 -2.80 1.95; Si 2.71 -2.18 -0.01; H 0.09 0.44 3.53; Si 1.10 -2.12 -2.67"}, "cell 3": {"from_its_crystal_eV": 4.77, "charge_correction_in_that_eV": 1.96, "film's_bonds_changed": {"broken": {"Si–N": 1}, "made": {"Si–N": 2}}, "neighbours_Å": "N 2.19, N 2.26, N 2.35, N 2.36, N 2.60", "guest's_Bader_charge_e": 1.72, "cell's_moment_μB": 0, "lowest_empty_level": {"over_the_film's_valence_edge_eV": 0.73, "share_on_the_guest": 0.4}, "atoms_within_3.6_Å_of_the_guest_xyz": "N 1.82 -0.92 0.82; N 0.20 2.06 0.90; N 0.99 -1.36 -1.64; N -0.67 -1.55 1.65; N -1.68 1.79 -0.84; H 0.36 -2.16 -1.71; N -2.65 0.20 1.16; Si 1.11 -1.78 2.06; Si -0.38 2.88 -0.51; Si 2.39 -1.66 -0.56; Si -1.67 -0.32 2.54; H -0.07 0.35 -3.05; H -1.99 -0.20 -2.43; N -0.52 0.86 3.05; Si 1.81 2.30 1.52; N 0.80 2.75 -1.74; Si -2.78 1.81 0.61; Si -1.53 -2.89 0.91; Si 1.07 -0.51 -3.19; N -2.64 -2.23 -0.33; Si -2.20 1.26 -2.44; H 2.91 0.35 2.05"}, "cell 4": {"from_its_crystal_eV": 4.17, "charge_correction_in_that_eV": 2.05, "film's_bonds_changed": {"broken": {"Si–N": 3, "N–H": 1}, "made": {"Si–N": 2, "N–H": 1}}, "neighbours_Å": "H 1.93, N 2.09, N 2.19, N 2.29, N 2.36", "guest's_Bader_charge_e": 1.66, "cell's_moment_μB": 0, "lowest_empty_level": {"over_the_film's_valence_edge_eV": 0.4, "share_on_the_guest": 0.38}, "atoms_within_3.6_Å_of_the_guest_xyz": "H 0.74 -0.63 -1.67; N 1.47 1.48 0.08; N -1.61 -1.30 0.71; N 0.57 0.43 2.18; N 0.79 -2.01 0.94; H -2.42 -1.29 0.08; Si 0.88 -1.23 2.50; Si 2.00 1.35 1.68; Si -0.70 -2.82 0.54; H 1.71 -2.38 0.69; Si 2.23 -1.09 -2.10; Si 1.55 3.01 -0.51; Si -0.71 1.17 3.19; N -0.86 -3.18 -1.17; N 0.12 3.26 -1.47; Si -2.52 -1.08 2.33"}}}}, "doubts": ["Some of these results are doubtful; see the notes after them."], "notes_on_the_results": {"doubts": ["At charge 0 in cell 4, the guest binds to or undoes a flaw of the cell's own (N with 2 bonds), which may hold some of the charge, and may be rarer in a real film.", "At charge 0, the cells' sites rank quite differently in PBEsol than in r²SCAN, so the mean there is probably too high, and its levels unsure.", "At charge +1 in cell 4, the guest binds to or undoes a flaw of the cell's own (N with 2 bonds), which may hold some of the charge, and may be rarer in a real film.", "At charge +2 in cell 4, the guest binds to or undoes a flaw of the cell's own (N with 2 bonds), which may hold some of the charge, and may be rarer in a real film.", "At charge +2, the cells' sites rank quite differently in PBEsol than in r²SCAN, so the mean there is probably too high, and its levels unsure.", "At charge +3 in cell 4, the guest binds to or undoes a flaw of the cell's own (N with 2 bonds), which may hold some of the charge, and may be rarer in a real film."]}, "run_times": ["the guest's starting places, by geometry alone, 4 runs: 10 to 11 s each on 4 vCPUs (AMD EPYC).", "relaxations with a learned potential, and not DFT, 32 runs (133 atoms): 4 to 66 s each on one shared H100.", "relaxations at each charge, in r²SCAN at the searches' cutoff, in our DFT code, 4 runs (133 atoms): 1,182 to 1,803 s each on 8 vCPUs (AMD EPYC).", "relaxations at each charge, in r²SCAN at the searches' cutoff, in our DFT code, 10 runs (133 atoms): 47 to 428 s each on 4 vCPUs (AMD EPYC, AMD EPYC 9755).", "single points in r²SCAN, then r²SCAN+rVV10, then PBEsol, with the search for lower states, in our DFT code, 20 runs (132 to 133 atoms): 40 to 376 s each on 8 vCPUs (AMD EPYC, AMD EPYC 9755, Intel Xeon).", "single points in HSE06, then DD-PBE0, with the search for lower states, in our DFT code, 16 runs (132 to 133 atoms): 12 to 32 s each on one H200.", "relaxations of the film with the guest taken out, in r²SCAN at the searches' cutoff, in our DFT code, 7 runs (132 atoms): 182 to 457 s each on 4 vCPUs (AMD EPYC, AMD EPYC 9755, Intel Xeon).", "single points in r²SCAN, with the search for lower states, in our DFT code, 6 runs (132 atoms): 52 to 240 s each on 8 vCPUs (AMD EPYC, AMD EPYC 9755).", "single points in HSE06, then DD-PBE0, with the search for lower states, in our DFT code, 4 runs (133 atoms): 14 to 49 s each on one H100.", "the free atom in r²SCAN, in our DFT code (1 atoms): 252 s on 8 vCPUs (AMD EPYC).", "the free atom in r²SCAN+rVV10, in our DFT code (1 atoms): 210 s on 8 vCPUs (AMD EPYC).", "the free atom in PBEsol, in our DFT code (1 atoms): 164 s on 8 vCPUs (AMD EPYC).", "the free atom in HSE06, in our DFT code (1 atoms): 143 s on 8 vCPUs (AMD EPYC).", "the free atom in DD-PBE0, in our DFT code (1 atoms): 188 s on 8 vCPUs (AMD EPYC).", "the guest's own crystal, relaxed in r²SCAN, in our DFT code (1 atoms): 46 s on 8 vCPUs (AMD EPYC).", "the guest's own crystal, relaxed in r²SCAN+rVV10, in our DFT code (1 atoms): 32 s on 8 vCPUs (AMD EPYC).", "the guest's own crystal, relaxed in PBEsol, in our DFT code (1 atoms): 26 s on 8 vCPUs (AMD EPYC)."]}